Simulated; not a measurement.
{"formula": "CuFe2(PO4)3", "space_group": "C2/c", "property": "plasma frequency and Fermi velocity", "method": {"name": "r²SCAN+U (U = 3 eV on Cu and 2.5 eV on Fe)", "program": "The DFT code and BoltzTraP2 26.3.1", "known_error": "In our tests on 28 metals, its plasma frequencies missed the measured ones by 13% in the median and were mostly too high, most of all in the magnets Fe and FeSn, at 1.7 and 2.6 times the measured."}, "notes": ["BoltzTraP2 interpolated the bands from 1025 irreducible k-points. The sums over the Fermi surface are at 300 K, without spin–orbit coupling. The plasma frequency is Drude's, unscreened. All electrons are taken to have one mean free path λ, which isn't calculated. Correlations that make electrons heavier are left out.", "These figures depend on the U, and this method can leave a real Mott insulator metallic.", "These are the figures of the magnetic order that is given, and can change much with that order.", "The remaining notes are on the crystal's structure and ground state.", "r²SCAN+U can choose the wrong magnetic order, or give one to a crystal that really has none.", "With a U, an order of the d orbitals can distort a crystal far more than it really does."], "caution": "The crystal's structure or ground state is in some doubt; see the notes after the results.", "structure": {"cell": {"a": 14.239, "b": 8.524, "c": 8.719, "beta": 125.34}, "sites": [["Cu", "4c", 0.25, 0.25, 0], ["Fe", "8f", 0.1068, 0.2484, 0.1469], ["P", "4e", 0, 0.9539, 0.25], ["P", "8f", 0.15, 0.4049, 0.5357], ["O", "8f", 0.035, 0.3582, 0.4984], ["O", "8f", 0.0558, 0.0535, 0.179], ["O", "8f", 0.0961, 0.1504, 0.9114], ["O", "8f", 0.1608, 0.3531, 0.3809], ["O", "8f", 0.1713, 0.4156, 0.0573], ["O", "8f", 0.236, 0.3283, 0.7291]], "relaxed_in": "r²SCAN+U (U = 3 eV on Cu and 2.5 eV on Fe)", "starting_structure": "a calculated one from the Materials Project"}, "values": {"plasma_frequency_eV": 0.76, "rms_fermi_velocity_1e5_m_per_s": 1.07, "resistivity_times_mean_free_path_1e-16_ohm_m2": 98.2, "lowest_plasma_frequency_eV": 0.53, "highest_plasma_frequency_eV": 0.99, "resistivity_times_mean_free_path_along_best_axis_1e-16_ohm_m2": 63.2, "resistivity_times_mean_free_path_along_worst_axis_1e-16_ohm_m2": 179, "spin_polarisation_of_current_percent": 52}, "ground_state": {"method": "r²SCAN+U", "program": "dft", "energy_above_hull_meV_per_atom": 82, "magnetic_order": "ferrimagnetic"}, "notes_on_the_results": {"notes": ["The plasma frequency is 0.99 eV at 11° from the normal to the bc plane, 0.68 along b and 0.53 at 11° from c, with a root mean square of 0.76.", "The resistivity times λ is 63.2 × 10⁻¹⁶ Ω m² at 12° from the normal to the bc plane, 109 along b and 179 at 12° from c, with a harmonic mean of 98.2.", "The mean plasma frequency is 0.66 eV for the majority spin and 0.37 eV for the minority spin, which add in squares. In these sums the two spins have 0.18 and 0.05 states per eV and atom, with root-mean-square velocities of 1.07 and 1.08 × 10⁵ m/s. With one relaxation time, the current's spin polarisation is 52%, in favour of the majority spin.", "The remaining notes are on the crystal's structure and ground state.", "The crystal's relaxation began in space group R-3c with 36 atoms in the primitive cell, and didn't keep that symmetry.", "The ground state's Fermi level lies about 0.4 eV below a gap of about 1.4 eV, with 2 holes between them for every 36 atoms.", "The crystal comes out as a metal with its U, which suits insulators: a U favours moments, and an order of charges or orbitals that would open a gap can be missed."]}, "run_times": {"this_property": ["r²SCAN+U single point with band energies, 14 runs (36 atoms, 192 k-points, spin-polarised): from 56 s (bands at 57 k-points) to 2.7 min (bands at 257 k-points) on 16 vCPUs (AMD EPYC), summing to 27 min.", "BoltzTraP2, band interpolation and Boltzmann transport, 4 runs (36 atoms, 17 bands): from 3 s (57 irreducible k-points) to 8 s (1,025 irreducible k-points) on 4 vCPUs (Intel Xeon), summing to 19 s.", "Together these used 7.1 vCPU-hours."]}}